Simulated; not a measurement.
{"formula": "In2ZrS3", "space_group": "P2_1/m", "property": "relaxed structure and formation energy", "method": {"name": "r²SCAN+rVV10", "program": "dft", "known_error": "On crystals of molecules or chains in our tests, it missed measured formation enthalpies by 0.07 eV per atom and volumes by 3% on average. Its competing phases and elements may have used any of our builds. Put on one zero, their energies agreed within 0.13 meV per atom in nine of ten, but about one magnetic run in fifty ended in another state."}, "notes": ["The hull is built from a list of measured and predicted phases of these elements, in the same method. Most of those were relaxed by a learned potential and then loosely by DFT, which in a few left the potential's cell as it was.", "In our tests the cohesive energies of 22 transition metals missed by 0.4 eV per atom on average, and a compound carries its elements' errors in proportion.", "A label such as In1 counts that element's sites, in the structure's order.", "Our list of phases has no other structure of this formula, so none was compared."], "caution": "Some of these results are doubtful; see the notes after them.", "structure": {"cell": {"a": 8.875, "b": 3.709, "c": 9.068, "beta": 99.95}, "sites": [["In", "2e", -0.0043, 0.25, 0.1807], ["In", "2e", 0.751, 0.25, 0.5501], ["Zr", "2e", 0.4094, 0.25, 0.8257], ["S", "2e", 0.1516, 0.25, 0.6613], ["S", "2e", 0.4959, 0.25, 0.3281], ["S", "2e", 0.6767, 0.25, 0.0057]], "relaxed_in": "r²SCAN+rVV10", "before_relaxation": {"source": "a guess, made by putting other elements into another crystal's structure, and relaxing or resizing it with learned potentials", "space_group": "P2_1/m", "cell": {"a": 8.314, "b": 3.721, "c": 9.809, "beta": 99.3}, "sites": [["In", "2e", 0.0436, 0.25, 0.1829], ["In", "2e", 0.752, 0.25, 0.507], ["Zr", "2e", 0.4135, 0.25, 0.8342], ["S", "2e", 0.1426, 0.25, 0.6807], ["S", "2e", 0.4804, 0.25, 0.3062], ["S", "2e", 0.6875, 0.25, 0.0107]]}}, "values": {"formation_energy_eV_per_atom": -1.109, "energy_above_hull_meV_per_atom": 32, "cohesive_energy_eV_per_atom": 4.53, "band_gap_eV": 0.2, "gap_is_direct": false, "least_direct_gap_eV": 0.28, "density_g_per_cm3": 4.71, "volume_Å3_per_atom": 24.5, "magnetic_order": "none", "dimensions_of_bonding": 1, "is_polar": false, "nearest_neighbours_Å": {"Zr–S": 2.51, "In–S": 2.76}, "neighbours": {"In1": "3 S (2 at 2.80 and 1 at 3.00 Å) and 2 In at 3.54 Å [InS₃, with angles of 78 and 83°]", "In2": "6 S at 2.76 to 3.52 Å and 2 In at 3.54 Å", "Zr": "6 S at 2.51 to 2.64 Å and 4 Zr (2 at 3.71 and 2 at 3.78 Å) [ZrS₆ octahedron]", "S1": "1 Zr at 2.51 Å and 4 In (2 at 2.80 and 2 at 2.90 Å)", "S2": "2 Zr at 2.55 Å and 3 In (1 at 2.76 and 2 at 3.21 Å)", "S3": "3 Zr (2 at 2.60 and 1 at 2.64 Å) and 1 In at 3.00 Å"}, "shortest_distances_of_other_pairs_Å": {"In–Zr": 3.92}, "lowest_mixture_of_other_formulas": [{"formula": "InS", "space_group": "Pnnm", "share_of_atoms": 0.467, "formation_energy_eV_per_atom": -0.706, "structure_is_from": "the Materials Project"}, {"formula": "Zr5S8", "space_group": "R-3m", "share_of_atoms": 0.433, "formation_energy_eV_per_atom": -1.872, "structure_is_by_analogy": true}, {"formula": "In", "share_of_atoms": 0.1}], "energy_above_that_mixture_meV_per_atom": 32}, "notes_on_the_results": {"notes": ["DFT reaches this structure both by itself and after a learned potential has taken the relaxation's first steps. No distortion of lower symmetry was looked for, except any that an order of spins or orbitals brings, so the crystal may be unstable against one.", "With a gap as narrow as this crystal's, r²SCAN+rVV10 can put the wrong valley lowest, as it does in Ge.", "The crystal's relaxation moved far from the starting structure.", "Through its 3 S, In1 shares edges with 1 In and 2 Zr, and corners with 6 In (In–S–In 67 to 168°) and 1 Zr. Through its 6 S, In2 shares edges with 7 In and 3 Zr, and corners with 4 In (In–S–In 67 to 168°) and 3 Zr. Through its 6 S, Zr shares edges with 5 In and 4 Zr, and corners with 4 In.", "The strongest bonds, judged by their lengths, form chains, and the shortest contact between those is In–S at 3.21 Å.", "The formation energy is relative to fcc In, ω-Zr (lower in r²SCAN+rVV10 than its usual form) and orthorhombic S₈.", "No moments survive from a start with parallel spins.", "The band gap is indirect, from a point near k = (0.25, 0.02, −0.54) to a point near k = (0.5, 0.46, −0.5). The least direct gap lies at a point near k = (0.34, 0, −0.53). Here k is in the reciprocal axes of the conventional cell.", "In r²SCAN+rVV10, a gap as narrow as this crystal's is often half the real one, or less."]}, "run_times": {"relaxation_and_ground_state": ["The learned potential PET-MAD, first guess at the structure, which DFT may not use (12 atoms): 18 s on 4 vCPUs (Intel Xeon).", "r²SCAN+rVV10 single point, 4 runs (12 atoms): from 7 s (48 k-points, light settings) to 15 s (30 k-points, spin-polarised) on 4 vCPUs (AMD EPYC), summing to 49 s.", "r²SCAN+rVV10 single point, 2 runs (12 atoms, 160 k-points): 9 s each on 16 vCPUs (AMD EPYC).", "r²SCAN+rVV10 relaxation, 4 runs (12 atoms): from 8 s (36 k-points, 5 steps) to 15 s (72 k-points, 9 steps) on 16 vCPUs (AMD EPYC), summing to 49 s.", "r²SCAN+rVV10 single point with band energies, 3 runs (12 atoms, 84 k-points): from 8 s (bands at 44 k-points) to 16 s (bands at 148 k-points) on 16 vCPUs (AMD EPYC), summing to 33 s.", "Together these used 31 vCPU-minutes."]}}